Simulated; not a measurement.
{"formula": "Y4NiPd", "space_group": "C2/c", "property": "electric field gradients and quadrupole couplings", "method": {"name": "r²SCAN", "program": "our DFT code", "known_error": "In our tests on 74 crystals, 83 quadrupole couplings of various elements lay typically 10% from the measured ones, and within 25% four times in five, though small ones can be far off."}, "notes": ["The gradients are for atoms at rest. Vzz is the tensor's principal value of largest size. A coupling is the size of eQVzz/h, for the isotope's tabulated quadrupole moment Q (Stone, IAEA, INDC(NDS)-0833, 2021). A site's number counts its element's sites in the structure's order.", "The gradient at Pd is what is left of large parts that cancel. In our repeats of gradients over 0.3 × 10²¹ V/m² that passed our other checks, our DFT code's and VASP's sizes differed by over a quarter at 3 of 36 sites of Pd and 12 of 55 of Pt.", "The gradient at Ni is less sure than the known error says. In our repeats of gradients over 0.3 × 10²¹ V/m² that passed our other checks, our DFT code's and VASP's sizes differed by over a quarter at 17 of 48 sites of Ni and 12 of 44 of Ir, against 4% of all others."], "caution": "Some of these results are doubtful; see the notes after them.", "values": {"sites": {"Y1": {"Vzz_1e21_V_per_m2": -2.62, "asymmetry": 0.6}, "Y2": {"Vzz_1e21_V_per_m2": -5.93, "asymmetry": 0.94}, "Ni": {"Vzz_1e21_V_per_m2": 5.13, "asymmetry": 0.88, "Vzz_axis": "at 21° to its shortest bond (to Y)", "isotope": "61Ni", "quadrupole_coupling_size_MHz": 20.1, "highest_NQR_line_MHz": 11.3}, "Pd": {"Vzz_1e21_V_per_m2": 5.79, "asymmetry": 0.47, "isotope": "105Pd", "quadrupole_coupling_size_MHz": 92.4, "highest_NQR_line_MHz": 26.6}}}, "structure": {"cell": {"a": 8.877, "b": 13.378, "c": 6.302, "beta": 124.93}, "sites": [["Y", "8f", 0.1288, 0.1806, 0.1043], ["Y", "8f", 0.21, 0.4388, 0.2802], ["Ni", "4e", 0, 0.9983, 0.25], ["Pd", "4e", 0, 0.6354, 0.25]], "relaxed_in": "r²SCAN", "starting_structure": "a calculated one from the Alexandria database"}, "ground_state": {"method": "r²SCAN", "program": "our DFT code", "energy_above_hull_meV_per_atom": 75, "magnetic_order": "none"}, "notes_on_the_results": {"notes": ["By Löwdin's projections, Ni's d orbitals hold 8.85 electrons, and dxy + dx²−y² − (dxz + dyz)/2 − dz² is 0.00, with z along the axis of Vzz. These counts move charge from anions to cations, so they compare only between sites with like neighbours, and to about 0.03 electron. A positive imbalance makes Vzz more positive, but uneven p orbitals, which aren't counted, often outweigh it.", "At Y1, Y2 and Pd, a coarser mesh of k-points may change the gradient by up to a quarter, or by 0.04 × 10²¹ V/m² where it is small.", "Where the asymmetry is near 1, Vzz's sign and axis say little."]}, "run_times": {"this_property": ["Our DFT code, r²SCAN single point with electric field gradients, 2 runs (12 atoms): 25 s (324 k-points) and 60 s (640 k-points) on 16 vCPUs (Intel Xeon).", "Our DFT code, r²SCAN single point (12 atoms, 324 k-points): 54 s on 16 vCPUs (Intel Xeon).", "Together these used 37 vCPU-minutes."]}}